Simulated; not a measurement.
{"formula": "ZrTa2C3", "space_group": "Immm", "property": "relaxed structure and formation energy", "method": {"name": "r²SCAN", "program": "dft", "known_error": "On alloys and other crystals with few anions or none in our tests, it missed measured formation enthalpies by 0.05 eV per atom and volumes by 1.5% on average. Its competing phases and elements may have used any of our builds. Put on one zero, their energies agreed within 0.13 meV per atom in nine of ten, but about one magnetic run in fifty ended in another state."}, "notes": ["A learned potential took the relaxation's first steps, and DFT finished it. No distortion of lower symmetry was looked for, except any that an order of spins or orbitals brings, so the crystal may be unstable against one.", "The values with spin–orbit coupling rest on a further run, with no atom moved. All the others leave it out.", "The hull is built from a list of measured and predicted phases of these elements, in the same method. Most of those were relaxed by a learned potential and then loosely by DFT, which in a few left the potential's cell as it was.", "In our tests the cohesive energies of 22 transition metals missed by 0.4 eV per atom on average, and a compound carries its elements' errors in proportion.", "The states at the Fermi level are averaged over about 0.1 eV.", "A label such as C1 counts that element's sites, in the structure's order.", "The formation energy is relative to ω-Zr (lower in r²SCAN than its usual form), bcc Ta and graphite.", "Our list of phases has no other structure of this formula, so none was compared."], "structure": {"cell": {"a": 3.204, "b": 4.54, "c": 9.624}, "sites": [["Zr", "2a", 0, 0, 0], ["Ta", "4i", 0, 0, 0.3347], ["C", "2d", 0.5, 0, 0.5], ["C", "4j", 0.5, 0, 0.1728]], "relaxed_in": "r²SCAN", "before_relaxation": {"source": "a calculated one from the Alexandria database", "space_group": "Immm", "cell": {"a": 3.209, "b": 4.566, "c": 9.668}, "sites": [["Zr", "2a", 0, 0, 0], ["Ta", "4i", 0, 0, 0.3344], ["C", "2d", 0.5, 0, 0.5], ["C", "4j", 0.5, 0, 0.1735]]}}, "values": {"formation_energy_eV_per_atom": -0.816, "energy_above_hull_meV_per_atom": 11, "cohesive_energy_eV_per_atom": 8.22, "band_gap_eV": 0.0, "states_at_fermi_level_per_eV_per_atom": 0.27, "unenhanced_sommerfeld_coefficient_mJ_per_K2_per_mol_of_atoms": 0.65, "density_g_per_cm3": 11.6, "volume_Å3_per_atom": 11.67, "magnetic_order": "none", "formation_energy_with_spin_orbit_eV_per_atom": -0.811, "band_gap_with_spin_orbit_eV": 0.0, "states_at_fermi_level_with_spin_orbit_per_eV_per_atom": 0.28, "dimensions_of_bonding": 3, "is_polar": false, "nearest_neighbours_Å": {"Ta–C": 2.24, "Zr–C": 2.27}, "neighbours": {"Zr": "6 C (2 at 2.27 and 4 at 2.31 Å), 10 Ta (8 at 3.20 and 2 at 3.22 Å) and 2 Zr at 3.20 Å [ZrC₆ octahedron]", "Ta": "6 C (2 at 2.24, 2 at 2.26 and 2 at 2.27 Å), 7 Ta (1 at 3.18, 2 at 3.20 and 4 at 3.22 Å) and 5 Zr (4 at 3.20 and 1 at 3.22 Å) [TaC₆ octahedron]", "C1": "4 Ta at 2.26 Å and 2 Zr at 2.27 Å", "C2": "4 Ta (2 at 2.24 and 2 at 2.27 Å) and 2 Zr at 2.31 Å"}, "lowest_mixture_of_other_formulas": [{"formula": "ZrTaC2", "space_group": "R-3m", "share_of_atoms": 0.667, "formation_energy_eV_per_atom": -0.897, "structure_is_from": "the Materials Project"}, {"formula": "TaC", "space_group": "Fm-3m", "share_of_atoms": 0.333, "formation_energy_eV_per_atom": -0.688, "structure_is_from": "the Materials Project"}], "energy_above_that_mixture_meV_per_atom": 11}, "notes_on_the_results": {"notes": ["Through its 6 C, Zr shares edges with 2 Zr and 10 Ta, and corners with 2 Zr (Zr–C–Zr 180°) and 4 Ta. Through its 6 C, Ta shares edges with 5 Zr and 7 Ta, and corners with 2 Zr and 4 Ta (Ta–C–Ta 176 to 180°).", "The relaxed crystal is itself among the listed phases, one from Alexandria.", "No lower state came from starting with parallel spins."]}, "run_times": {"relaxation_and_ground_state": ["The learned potential PET-MAD, first guess at the structure, which DFT may not use (6 atoms): 10 s on 4 vCPUs (Intel Xeon).", "r²SCAN single point, 5 runs (6 atoms): from 4 s (480 k-points, light settings) to 13 s (480 k-points, spin-polarised, light settings) on 4 vCPUs, summing to 37 s.", "r²SCAN relaxation, 2 runs (6 atoms, 5 steps): 11 s (540 k-points) and 16 s (1,125 k-points) on 4 vCPUs (Intel Xeon 6975P-C).", "r²SCAN single point with band energies (6 atoms, 576 k-points, bands at 478 k-points): 12 s on 4 vCPUs (Intel Xeon Platinum 8488C).", "r²SCAN single point with density of states (6 atoms, 243 k-points, 1,944-point k-mesh for the density of states): 11 s on 4 vCPUs (Intel Xeon 6975P-C).", "r²SCAN+SOC single point with density of states (6 atoms, 243 k-points, 1,944-point k-mesh for the density of states): 27 s on 4 vCPUs (Intel Xeon Platinum 8488C).", "Together these used 8.3 vCPU-minutes."]}}